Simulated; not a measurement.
{"formula": "Rb2NpS4", "space_group": "I4/mmm", "property": "altermagnetism and spin splitting", "method": {"name": "r²SCAN+rVV10", "program": "dft", "known_error": "Its classing of a given order agreed with a second analysis for all 137 antiferromagnets in our tests, so it is as sure as the calculated order and structure."}, "notes": ["In the calculated order, spins are opposed in all of the Np–Np pairs at 5.13 Å and in none at 7.25 Å. The real crystal's pattern can be another.", "The values leave out spin–orbit coupling.", "The remaining notes are on the crystal's structure and ground state.", "A partly filled 5f shell has several states in r²SCAN, and a calculation can end in one that is up to 0.1 eV per atom above the lowest, with another gap and another ranking of the magnetic orders.", "The moments on neptunium are the spins alone, without the orbital moment, which opposes the spin and is usually as large or larger. The real moments on neptunium, and their order, may be quite different, or they may vanish.", "r²SCAN puts the filled 5f levels of neptunium too high and the empty ones too low, so the real gap may be much wider than r²SCAN's.", "The ground state's two gaps alone don't show whether spin–orbit coupling has inverted the bands.", "With spin–orbit coupling a gap in r²SCAN+rVV10 is usually too narrow, unless the bands are inverted, so it needn't be nearer the real one than the gap without.", "r²SCAN+rVV10 can choose the wrong magnetic order, or give one to a crystal that really has none."], "structure": {"cell": {"a": 5.129, "c": 16.317}, "sites": [["Rb", "4e", 0, 0, 0.3545], ["Np", "2a", 0, 0, 0], ["S", "4c", 0, 0.5, 0], ["S", "4e", 0, 0, 0.1497]], "relaxed_in": "r²SCAN+rVV10", "starting_structure": "a calculated one from the Alexandria database"}, "values": {"is_altermagnet": false, "largest_spin_moment_within_a_sphere_μB": 1.54}, "ground_state": {"method": "r²SCAN+rVV10", "program": "dft", "energy_above_hull_meV_per_atom": 117, "magnetic_order": "antiferromagnetic"}, "notes_on_the_results": {"notes": ["It isn't an altermagnet, since a translation takes one spin's atoms to the other's, which makes the two spins' bands the same at every k-point. None of the orders that were searched is one."]}}